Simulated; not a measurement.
{"formula": "YTa2Pd9", "space_group": "P4/mmm", "property": "plasma frequency and Fermi velocity", "method": {"name": "r²SCAN", "program": "The DFT code and BoltzTraP2 26.3.1", "known_error": "In our tests on 28 metals, its plasma frequencies missed the measured ones by 13% in the median and were mostly too high, most of all in the magnets Fe and FeSn, at 1.7 and 2.6 times the measured."}, "notes": ["BoltzTraP2 interpolated the bands from 270 irreducible k-points. The sums over the Fermi surface are at 300 K, without spin–orbit coupling. The plasma frequency is Drude's, unscreened. All electrons are taken to have one mean free path λ, which isn't calculated. Correlations that make electrons heavier are left out.", "These are the figures of the magnetic order that is given, and can change much with that order."], "caution": "The crystal's structure or ground state is in some doubt; see the notes after the results.", "values": {"plasma_frequency_eV": 2.24, "rms_fermi_velocity_1e5_m_per_s": 1.86, "resistivity_times_mean_free_path_1e-16_ohm_m2": 21.7, "lowest_plasma_frequency_eV": 1.73, "highest_plasma_frequency_eV": 2.46, "resistivity_times_mean_free_path_along_best_axis_1e-16_ohm_m2": 18.0, "resistivity_times_mean_free_path_along_worst_axis_1e-16_ohm_m2": 36.9, "spin_polarisation_of_current_percent": 21}, "structure": {"cell": {"a": 3.979, "c": 12.014}, "sites": [["Y", "1a", 0, 0, 0], ["Ta", "2g", 0, 0, 0.3334], ["Pd", "1c", 0.5, 0.5, 0], ["Pd", "2e", 0, 0.5, 0.5], ["Pd", "2h", 0.5, 0.5, 0.3409], ["Pd", "4i", 0, 0.5, 0.1798]], "relaxed_in": "r²SCAN", "starting_structure": "a calculated one from the Alexandria database"}, "ground_state": {"method": "r²SCAN", "program": "dft", "energy_above_hull_meV_per_atom": 77, "magnetic_order": "ferromagnetic", "kind_of_order_is_decided_in_this_method": false}, "notes_on_the_results": {"notes": ["The plasma frequency is 2.46 eV in the ab plane and 1.73 along c, with a root mean square of 2.24.", "The resistivity times λ is 18.0 × 10⁻¹⁶ Ω m² in the ab plane and 36.9 along c, with a harmonic mean of 21.7.", "The mean plasma frequency is 1.74 eV for the majority spin and 1.41 eV for the minority spin, which add in squares. In these sums the two spins have 0.65 and 0.23 states per eV and atom, with root-mean-square velocities of 1.69 and 2.30 × 10⁵ m/s. With one relaxation time, the current's spin polarisation is 21%, in favour of the majority spin.", "The remaining notes are on the crystal's structure and ground state.", "The magnetic order is undecided, since the lowest states are too close to rank with confidence. DFT often gives a metal weak moments that the real one lacks, so this one's may not be real."]}, "run_times": {"this_property": ["r²SCAN single point with band energies, 5 runs (12 atoms, 486 k-points, spin-polarised): from 28 s (bands at 50 k-points) to 74 s (bands at 320 k-points) on 16 vCPUs (Intel Xeon), summing to 4.0 min.", "BoltzTraP2, band interpolation and Boltzmann transport, 3 runs (12 atoms, 15 bands): from 9 s (50 irreducible k-points) to 16 s (270 irreducible k-points) on 4 vCPUs (Intel Xeon), summing to 36 s.", "Together these used 67 vCPU-minutes."]}}